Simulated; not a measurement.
{"formula": "BaPd5In2", "space_group": "Immm", "property": "plasma frequency and Fermi velocity", "method": {"name": "r²SCAN", "program": "The DFT code and BoltzTraP2 26.3.1", "known_error": "In our tests on 28 metals, its plasma frequencies missed the measured ones by 13% in the median and were mostly too high, most of all in the magnets Fe and FeSn, at 1.7 and 2.6 times the measured."}, "notes": ["BoltzTraP2 interpolated the bands from 1513 irreducible k-points. The sums over the Fermi surface are at 300 K, without spin–orbit coupling. The plasma frequency is Drude's, unscreened. All electrons are taken to have one mean free path λ, which isn't calculated. Correlations that make electrons heavier are left out."], "structure": {"cell": {"a": 4.175, "b": 7.144, "c": 11.086}, "sites": [["Ba", "2a", 0, 0, 0], ["Pd", "2d", 0.5, 0, 0.5], ["Pd", "8l", 0, 0.1924, 0.371], ["In", "4j", 0.5, 0, 0.264]], "relaxed_in": "r²SCAN", "starting_structure": "a calculated one from the Alexandria database"}, "values": {"plasma_frequency_eV": 4.0, "rms_fermi_velocity_1e5_m_per_s": 6.24, "resistivity_times_mean_free_path_1e-16_ohm_m2": 20.7, "lowest_plasma_frequency_eV": 3.38, "highest_plasma_frequency_eV": 4.65, "resistivity_times_mean_free_path_along_best_axis_1e-16_ohm_m2": 16.1, "resistivity_times_mean_free_path_along_worst_axis_1e-16_ohm_m2": 27.0}, "ground_state": {"method": "r²SCAN", "program": "dft", "energy_above_hull_meV_per_atom": 103, "magnetic_order": "none"}, "notes_on_the_results": {"notes": ["The plasma frequency is 4.65 eV along b, 3.87 along c and 3.38 along a, with a root mean square of 4.00. On their own k-mesh, these sums have 0.33 states per eV and atom at the Fermi level.", "The resistivity times λ is 16.1 × 10⁻¹⁶ Ω m² along b, 21.7 along c and 27.0 along a, with a harmonic mean of 20.7."]}, "run_times": {"this_property": ["r²SCAN single point with band energies (8 atoms, 288 k-points, bands at 98 k-points): 16 s on 4 vCPUs (AMD EPYC).", "r²SCAN single point with band energies, 7 runs (8 atoms, 288 k-points): from 11 s (bands at 221 k-points) to 36 s (bands at 320 k-points) on 16 vCPUs, summing to 2.0 min.", "BoltzTraP2, band interpolation and Boltzmann transport, 4 runs (8 atoms, 4 bands): from 7 s (98 irreducible k-points) to 15 s (1,513 irreducible k-points) on 4 vCPUs (AMD EPYC), summing to 36 s.", "Together these used 36 vCPU-minutes."]}}